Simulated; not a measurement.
{"formula": "Ca2Ni16Zn", "space_group": "R3m", "property": "plasma frequency and Fermi velocity", "method": {"name": "r²SCAN", "program": "The DFT code and BoltzTraP2 26.3.1", "known_error": "In our tests on 28 metals, its plasma frequencies missed the measured ones by 13% in the median and were mostly too high, most of all in the magnets Fe and FeSn, at 1.7 and 2.6 times the measured."}, "notes": ["BoltzTraP2 interpolated the bands from 5253 irreducible k-points. The sums over the Fermi surface are at 300 K, without spin–orbit coupling. The plasma frequency is Drude's, unscreened. All electrons are taken to have one mean free path λ, which isn't calculated. Correlations that make electrons heavier are left out.", "These are the figures of the magnetic order that is given, and can change much with that order.", "The remaining notes are on the crystal's structure and ground state.", "r²SCAN can give a metal moments that are too large, or that the real one lacks, and can choose the wrong order."], "values": {"plasma_frequency_eV": 3.24, "rms_fermi_velocity_1e5_m_per_s": 2.3, "resistivity_times_mean_free_path_1e-16_ohm_m2": 15.8, "lowest_plasma_frequency_eV": 3.09, "highest_plasma_frequency_eV": 3.31, "resistivity_times_mean_free_path_along_best_axis_1e-16_ohm_m2": 15.1, "resistivity_times_mean_free_path_along_worst_axis_1e-16_ohm_m2": 17.3, "spin_polarisation_of_current_percent": 63}, "structure": {"cell": {"a": 8.276, "c": 11.969}, "sites": [["Ca", "3a", 0, 0, 0], ["Ca", "3a", 0, 0, 0.31], ["Ni", "3a", 0, 0, 0.5545], ["Ni", "9b", 0.165, 0.835, 0.4859], ["Ni", "9b", 0.165, 0.835, 0.8321], ["Ni", "9b", 0.1685, 0.8315, 0.1407], ["Ni", "18c", -0.0002, 0.2916, 0.6524], ["Zn", "3a", 0, 0, 0.7518]], "relaxed_in": "r²SCAN", "starting_structure": "a calculated one from the Alexandria database"}, "ground_state": {"method": "r²SCAN", "program": "dft", "energy_above_hull_meV_per_atom": 11, "magnetic_order": "ferromagnetic"}, "notes_on_the_results": {"notes": ["The plasma frequency is 3.31 eV in the ab plane and 3.09 along c, with a root mean square of 3.24.", "The resistivity times λ is 15.1 × 10⁻¹⁶ Ω m² in the ab plane and 17.3 along c, with a harmonic mean of 15.8.", "The mean plasma frequency is 2.93 eV for the majority spin and 1.39 eV for the minority spin, which add in squares. In these sums the two spins have 0.15 and 0.80 states per eV and atom, with root-mean-square velocities of 5.30 and 1.08 × 10⁵ m/s. With one relaxation time, the current's spin polarisation is 63%, in favour of the majority spin."]}, "run_times": {"this_property": ["r²SCAN single point with band energies, 47 runs (19 atoms, 500 k-points, spin-polarised): from 74 s (bands at 160 k-points) to 6.8 min (bands at 250 k-points) on 16 vCPUs, summing to 2.4 h.", "BoltzTraP2, band interpolation and Boltzmann transport, 5 runs (19 atoms): from 11 s (24 bands, 50 irreducible k-points) to 63 s (25 bands, 2,128 irreducible k-points) on 4 vCPUs (AMD EPYC), summing to 2.1 min.", "BoltzTraP2, band interpolation and Boltzmann transport (19 atoms, 26 bands, 5,253 irreducible k-points): 2.4 min on 32 vCPUs (AMD EPYC).", "Together these used 40 vCPU-hours."]}}